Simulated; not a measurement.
{"formula": "Na5Al3F14", "space_group": "P4/mnc", "property": "relaxed structure and ground state", "method": {"name": "RPBE", "program": "dft", "in_general": "The crystal is relaxed with density functional theory in a plane-wave PAW code, using RPBE, a GGA functional, with spin. DFT starts from a learned potential's guess (PET-MAD or PET-OMat) where that lies near the starting structure, and from the starting structure too where the guess goes far. A few collinear magnetic orders are tried wherever a moment survives, and the relaxation keeps the starting symmetry unless such an order lowers it. All this is at 0 K, for perfectly ordered crystals, without zero-point energy, spin–orbit coupling, a Hubbard U or long-range dispersion forces."}, "structure": {"cell": {"a": 7.295, "c": 10.803}, "sites": [["Na", "2a", 0, 0, 0], ["Na", "8g", 0.2308, 0.7308, 0.25], ["Al", "2b", 0, 0, 0.5], ["Al", "4c", 0, 0.5, 0], ["F", "4e", 0, 0, 0.3313], ["F", "8h", 0.2521, 0.5492, 0], ["F", "16i", 0.0266, 0.3213, 0.1187]], "relaxed_in": "RPBE", "starting_structure": "a measured one from the Crystallography Open Database", "before_relaxation": {"space_group": "P4/mnc", "cell": {"a": 7.014, "c": 10.402}, "sites": [["Na", "2a", 0, 0, 0], ["Na", "8g", 0.2232, 0.7232, 0.25], ["Al", "2b", 0, 0, 0.5], ["Al", "4c", 0, 0.5, 0], ["F", "4e", 0, 0, 0.3289], ["F", "8h", 0.2523, 0.5642, 0], ["F", "16i", 0.0364, 0.3206, 0.1198]]}}, "values": {"volume_Å3_per_atom": 13.06, "density_g_per_cm3": 2.67, "formation_energy_eV_per_atom": -3.124, "band_gap_eV": 6.49, "least_direct_gap_eV": 6.52, "magnetic_order": "none"}, "measured": ["Measured at an unlisted temperature: a = 7.014 Å and c = 10.402 Å (Jacoboni et al., Journal of Solid State Chemistry, 1981; COD 9012139). The relaxed volume is 12.3% larger. In the measured cell, the relaxed fractional coordinates put every atom within 0.11 Å of its measured place."], "notes_on_the_results": {"notes": ["Relaxed Na₅Al₃F₁₄: space group P4/mnc, 44 atoms in the primitive cell, 13.06 Å³ per atom, 2.67 g/cm³", "Neighbours: Na1 has 8 F at 2.68 Å [distorted NaF₈ cube]. Na2 has 8 F (4 at 2.36 to 2.38 and 4 at 2.73 to 3.01 Å) [4 more F at 3.56 to 3.63 Å]. Al1 and Al2 have 6 F at 1.82 to 1.87 Å [AlF₆ octahedron]. F1 has 1 Al at 1.82 Å and 4 Na at 2.73 Å. F2 has 2 Al at 1.84 and 1.87 Å (158° apart) and 2 Na at 3.01 Å. F3 has 1 Al at 1.84 Å and 3 Na (1 at 2.36, 1 at 2.38 and 1 at 2.68 Å). The shortest Na–Al distance is 3.60 Å, Al–Al 3.65 Å and Na–Na 3.66 Å.", "Formation energy: −3.124 eV per atom, from bcc Na (space group Im-3m), fcc Al (space group Fm-3m) and F₂ molecules.", "Magnetism: no moments survive from a start with parallel spins.", "Band gap (RPBE): 6.49 eV, indirect, from M to Γ. The least direct gap is 6.52 eV, at Γ."]}, "run_times": {"this_calculation": ["The learned potential PET-MAD, first guess at the structure, which DFT may not use (44 atoms): 10 s on 4 vCPUs (Intel Xeon).", "RPBE single point, 2 runs (44 atoms): 16 s (64 k-points) and 28 s (36 k-points, spin-polarised) on 4 vCPUs (AMD EPYC).", "RPBE relaxation (44 atoms, 36 k-points, 8 steps): 13 s on 16 vCPUs (AMD EPYC).", "RPBE single point with band energies (44 atoms, 36 k-points, bands at 29 k-points): 23 s on 16 vCPUs (Intel Xeon).", "RPBE single point with band energies (44 atoms, 36 k-points, bands at 6 k-points): 12 s on 4 vCPUs (AMD EPYC).", "Together these used 14 vCPU-minutes."]}}